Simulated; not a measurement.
{"title": "The binding of N–O pairs in Ir", "host": {"structure": "face-centred cubic", "space_group": "Fm-3m (225)", "sites_in_the_supercell": 108, "its_shortest_side_Å": 11.6}, "method": "Plane-wave PAW DFT in VASP 6.6.1, at 0 K and with no zero-point energy, in one periodic supercell of the ideal crystal. The learned potential PET-MAD proposed starts, and r²SCAN relaxed them. PBEsol and RPBE are single points on those structures, scaled to each one's own volume, and might themselves prefer others. All three share r²SCAN's corrections for a denser k-mesh and for elastic images. Relaxations were at a fixed lattice, at 420 eV on a 2×2×2 shifted mesh. The pairs' began shaken, and any symmetry that they nearly ended with was then made exact. The guests' values are from final single points at 500 eV, on a 4×4×4 shifted mesh, with Gaussian smearing of 0.2 eV extrapolated to none. The denser mesh is 6×6×6 shifted, with r²SCAN's density held, so VASP warns of its stress and forces, which aren't used. The potential relaxed 56 placings of the pair, and r²SCAN 5 of those: the nearest few, and the potential's lowest. So a lower form, or a bound one further apart, can have been missed. Of the forms that the potential's lowest led to, 1 lay over 0.12 eV above r²SCAN's lowest at the relaxations' settings, and went no further. Sites are compared without the correction for images, with a replaced atom going to the bulk. No run with a guest had spin.", "definitions": "A binding energy is the total energy of the two lone guests' cells, less that of the pair's cell and the perfect one, so it's positive where they attract. It's corrected for each cell's elastic energy with its periodic images, by point dipoles in an anisotropic continuum, from r²SCAN's stresses and stiffness in all three methods. Each guest is on the site that r²SCAN found lowest for it alone, of those listed as tried, and may shift in a pair. Only the lowest place of each sort is given, and another, such as a second kind of void, can lie within 0.03 eV. The host lacks only the atoms that the guests replace. No further vacancy, antisite or third guest takes part, and nothing precipitates, though any of those may lie far lower. Spins are collinear, with no spin–orbit coupling. A relaxation volume is that by which the free crystal would swell, and a moment is that in the atom's own sphere. A guest's neighbours are the host's atoms up to 0.35 Å beyond its nearest. A lone guest's offset of under 0.1 Å from its site may only be left from a shaken start.", "lab_check": "Pairs of a substitutional and an interstitial guest missed our mark against measurements. For O with Ti, V and Ta in Nb, r²SCAN binds too weakly by 0.19, 0.14 and 0.24 eV (27, 25 and 80%), so its mean error is 37% of their mean binding, where the mark was 30%. The signs and the order are right. Those measurements (Lauf and Altstetter, Acta Metall. 27, 1979) rest on a model of trapping in alloys of a few per cent. No other host, and no interstitial but O, was checked.", "known_errors": "The cell's size is probably the largest error. Going from 108 to 256 atoms moved r²SCAN's binding energy of the closest pair by 0.004 eV (2%) for Al–Al in Cu and 0.005 (10%) for Cu–Cu in Al, but by 0.08 (48%) for Ti–O in Al, whose greatest fell by 0.06 (60%). So one of under about 0.1 eV may be the cell's, even where the methods agree. Relaxing at the coarser settings can leave 0.02 eV, which is 20% of a weak binding of 0.1 eV. In five cases, denser meshes moved r²SCAN's by up to 0.024 eV (at most 14% of a case's largest), and the other two methods', with the shared correction, by up to 0.04 (at most 42%). In two, a higher cutoff with harder datasets moved them by up to 0.008 eV (5%). Those tests moved a lone guest's relaxation volume by up to 1.3 Å³ (20%). A harder search with the same potential, from another seed, found no lower pair in 6 of 6 cases. All these tests were in Al or Cu, but for one of the self-consistent mesh in Mo. Halving the smearing moves a binding energy by 0.005 eV on average (5% of a weak one), and by up to 0.025. No second code has repeated these values.", "host's_volume_per_atom_Å³": {"r²SCAN": 14.3, "PBEsol": 14.09, "RPBE": 14.69}, "lone_guests_in_r²SCAN": {"N": {"site": "between the sites", "other_sites_tried_eV_above_it": {"off-centre in a vacancy of Ir": 0.85}, "neighbours_Å": "4 Ir at 1.91", "Bader_charge": -0.85, "relaxation_volume_Å³": 10.7, "principal_elastic_dipoles_eV": [25.2, 25.2, 25.2]}, "O": {"site": "off-centre in a vacancy of Ir", "other_sites_tried_eV_above_it": {"between the sites": 0.35}, "neighbours_Å": "3 Ir at 2.00", "off_its_site_Å": 1.11, "Bader_charge": -0.79, "relaxation_volume_Å³": -0.1, "principal_elastic_dipoles_eV": [-4.1, 1.8, 1.8]}}, "pairs": [{"distance_Å": 2.27, "binding_energy_eV": {"r²SCAN": 0.783, "PBEsol": 0.854, "RPBE": 0.774}, "of_which_the_corrections_eV": {"for_images": -0.012, "to_the_densest_mesh": 0.023}, "r²SCAN": {"shared_neighbours": 0, "change_in_relaxation_volume_Å³": -1.9, "host's_largest_move_Å": 0.18, "N": {"neighbours_Å": "3 Ir at 1.88", "Bader_charge": -0.71}, "O": {"neighbours_Å": "1 Ir at 1.98, 2 Ir at 1.99", "off_its_site_Å": 1.23, "Bader_charge": -0.78}}}, {"distance_Å": 2.36, "binding_energy_eV": {"r²SCAN": 0.812, "PBEsol": 0.976, "RPBE": 0.815}, "of_which_the_corrections_eV": {"for_images": -0.025, "to_the_densest_mesh": 0.02}, "r²SCAN": {"shared_neighbours": 0, "change_in_relaxation_volume_Å³": -4.3, "host's_largest_move_Å": 0.15, "N": {"neighbours_Å": "3 Ir at 1.96", "Bader_charge": -0.69}, "O": {"neighbours_Å": "3 Ir at 1.98", "off_its_site_Å": 1.23, "Bader_charge": -0.78}}}, {"distance_Å": 3.11, "binding_energy_eV": {"r²SCAN": 0.368, "PBEsol": 0.337, "RPBE": 0.349}, "of_which_the_corrections_eV": {"for_images": 0.002, "to_the_densest_mesh": 0.015}, "r²SCAN": {"shared_neighbours": 0, "change_in_relaxation_volume_Å³": 0.3, "host's_largest_move_Å": 0.26, "N": {"neighbours_Å": "2 Ir at 1.90, 1 Ir at 1.91, 1 Ir at 1.93", "Bader_charge": -0.86}, "O": {"neighbours_Å": "2 Ir at 2.00, 1 Ir at 2.01", "off_its_site_Å": 1.14, "Bader_charge": -0.8}}}, {"distance_Å": 5.1, "binding_energy_eV": {"r²SCAN": 0.24, "PBEsol": 0.256, "RPBE": 0.215}, "of_which_the_corrections_eV": {"for_images": -0.003, "to_the_densest_mesh": 0.006}, "r²SCAN": {"shared_neighbours": 0, "change_in_relaxation_volume_Å³": -0.8, "host's_largest_move_Å": 0.43, "N": {"neighbours_Å": "4 Ir at 1.92", "Bader_charge": -0.83}, "O": {"neighbours_Å": "1 Ir at 2.00, 2 Ir at 2.01", "off_its_site_Å": 1.11, "Bader_charge": -0.79}}}], "greatest_binding_energy_of_these_eV": {"r²SCAN": 0.812, "PBEsol": 0.976, "RPBE": 0.815}, "the_methods'_agreement": {"r²SCAN's_lowest_form_within_0.15_Å_of_the_closest": "attracts in r²SCAN, PBEsol and RPBE", "each_method's_lowest_form": "attracts in r²SCAN, PBEsol and RPBE", "methods_that_prefer_another_form_than_r²SCAN's_by_over_0.02_eV": "none"}, "pairing_constant": {"about": "The number of pairs over the product of the lone guests' numbers, all three counted per host atom, in a dilute solution at equilibrium. It's summed over the listed forms that bind, each by its number of orientations, and has no vibrational or magnetic entropy, so it's good only to an order of magnitude at best. It's less sure where a lone guest rattles on its site, as F does in Cu, whose 24 orientations could as well count as one. The guests may not move fast enough to reach it.", "log10_at_100_°C": {"r²SCAN": 11.0, "PBEsol": 12.9, "RPBE": 11.0}, "log10_at_400_°C": {"r²SCAN": 6.2, "PBEsol": 7.1, "RPBE": 6.2}}, "atoms_near_r²SCAN's_lowest_pair_Å": "N 0.00 0.00 0.00; O -1.36 -1.36 -1.36; Ir 1.29 1.29 -0.72; Ir -0.72 1.29 1.29; Ir 1.29 -0.72 1.29; Ir -2.63 -2.63 -0.53; Ir -2.63 -0.53 -2.63; Ir -0.53 -2.63 -2.63; Ir -2.61 1.31 -0.65; Ir -2.61 -0.65 1.31; Ir 1.31 -2.61 -0.65; Ir -0.65 -2.61 1.31; Ir -0.65 1.31 -2.61; Ir 1.31 -0.65 -2.61; Ir -4.50 -0.64 -0.64; Ir -0.64 -4.50 -0.64; Ir -0.64 -0.64 -4.50; Ir -0.66 3.21 -0.66; Ir 3.21 -0.66 -0.66; Ir -0.66 -0.66 3.21", "doubts": ["Some of these results are doubtful; see the notes after them."], "notes_on_the_results": {"doubts": ["Alone, O is in effect an interstitial bound to a vacancy, so part of a binding may be to the vacancy.", "r²SCAN's binding energy is still +0.24 eV in the farthest form, so further shells, and the guests' periodic images, may matter too."]}, "run_times": ["a reference's energy against its size, by r²SCAN in VASP (1 atoms): 72 s on 32 vCPUs (AMD EPYC).", "a reference's energy against its size, by PBEsol in VASP (1 atoms): 39 s on 32 vCPUs (AMD EPYC).", "a reference's energy against its size, by RPBE in VASP (1 atoms): 39 s on 32 vCPUs (AMD EPYC).", "a relaxation by r²SCAN at the quick settings, in VASP, 16 runs (108 to 109 atoms): 676 to 3,663 s each on 32 vCPUs (AMD EPYC, Intel Xeon).", "the strained host, for its stiffness, by r²SCAN in VASP, 6 runs (1 atoms): 313 to 358 s each on 32 vCPUs (AMD EPYC, Intel Xeon).", "tests of the perfect cell for a distortion and a moment, by r²SCAN in VASP (108 atoms): 4,508 s on 32 vCPUs (AMD EPYC).", "a single point by r²SCAN at the final settings, and on a denser mesh with its density held, in VASP, 9 runs (108 to 109 atoms): 1,822 to 15,173 s each on 32 vCPUs (AMD EPYC, Intel Xeon).", "a search with the learned potential PET-MAD, 9 runs: 44 to 301 s each on 8 vCPUs (AMD EPYC, Intel Xeon).", "a single point by PBEsol at the final settings, in VASP, 7 runs (108 to 109 atoms): 328 to 3,817 s each on 32 vCPUs (AMD EPYC, Intel Xeon).", "a single point by RPBE at the final settings, in VASP, 7 runs (108 to 109 atoms): 547 to 5,015 s each on 32 vCPUs (AMD EPYC, Intel Xeon)."]}